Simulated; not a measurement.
{"formula": "KAgClF", "space_group": "P6_3mc", "property": "refractive index and optical absorption", "method": {"name": "r²SCAN+rVV10 by independent particles, moved to HSE06's gap, without excitons, local fields, phonons or spin–orbit coupling", "program": "dft", "known_error": "In our tests on 54 crystals with direct gaps over 1.2 eV, it missed the refractive index measured below the gap by 3% on average, while Abbe numbers were about a quarter too high, and absorption near the edge was often only half the measured."}, "notes": ["The onsets share the error of HSE06's gap. In our tests on 80 compounds of Cu or Ag, HSE06 missed the measured gap by 0.35 eV on average, and was usually too narrow.", "The remaining notes are on the crystal's structure and ground state.", "r²SCAN+rVV10 puts Cu's and Ag's filled d levels too high, so such a compound's gap is typically 1 to 2 eV too narrow, and can close."], "caution": "Some of these results are doubtful; see the notes after them.", "structure": {"cell": {"a": 4.344, "c": 10.921}, "sites": [["K", "2b", "1/3", "2/3", 0], ["Ag", "2a", 0, 0, 0.2486], ["Cl", "2b", "1/3", "2/3", 0.3037], ["F", "2a", 0, 0, 0.0397]], "relaxed_in": "r²SCAN+rVV10", "starting_structure": "a calculated one from the Alexandria database"}, "values": {"refractive_index_at_long_wavelengths": 1.67, "electronic_permittivity": 2.8, "refractive_index_at_589_nm": 1.7, "refractive_index_at_589_nm_by_polarisation": {"across c": 1.74, "along c": 1.63}, "birefringence_at_long_wavelengths": 0.09, "birefringence_at_589_nm": 0.102, "abbe_number": 30, "onset_of_direct_absorption_at_1_per_μm_eV": 3.58, "onset_above_band_gap_eV": 0.03, "onset_of_direct_absorption_at_10_per_μm_eV": 6.52, "direct_absorption_at_589_nm_per_μm": 0, "efficiency_of_an_ideal_solar_cell_0.5_μm_thick_by_direct_absorption_percent": 0.9}, "ground_state": {"method": "r²SCAN+rVV10", "program": "dft", "energy_above_hull_meV_per_atom": 73, "magnetic_order": "none"}, "notes_on_the_results": {"notes": ["Every transition is moved up by 1.16 eV, which makes the least direct gap 3.55 eV, as in HSE06. That is also its band gap.", "The transition across r²SCAN+rVV10's least direct gap, at Γ, is allowed: its Kane energy 2|p|²/m is 1.42 eV, as a mean over polarisations (2.1 across c and 0.00 along c). That is summed over the 2 transitions within about 0.03 eV of the lowest.", "Some polarisation reaches 1 per μm at 3.57 eV, and at 4.11 eV all of them do, a spread of 0.54 eV. By axis, it is first reached at 3.57 eV across c and 4.11 eV along c.", "Up to 11 eV, the mean ε₂, smoothed by 0.1 eV, has peaks of 0.58 at 4.7 eV, 2.9 at 8.2 eV, 3.6 at 9.1 eV and 3.5 at 10.1 eV.", "Spin–orbit coupling, which is left out, narrows the least direct gap by 0.10 eV, and may move the onsets by as much."]}, "run_times": {"this_property": ["HSE06 single point with band energies (8 atoms, 81 k-points, bands at 2 k-points): 33 s on 16 vCPUs (Intel Xeon).", "r²SCAN+rVV10 single point with independent-particle optics (8 atoms, 147 k-points, 76 bands, k·p interpolation between the k-points): 32 s on 4 vCPUs (Intel Xeon).", "r²SCAN+rVV10 single point with independent-particle optics (8 atoms, 147 k-points, 1 k-point for the optics, 14 empty bands): 16 s on 4 vCPUs (Intel Xeon).", "Together these used 12 vCPU-minutes."]}}